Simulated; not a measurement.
{"formula": "Hf5Sn3O", "space_group": "P6_3/mcm", "property": "Mössbauer parameters", "of": {"nucleus": "119Sn"}, "method": {"name": "r²SCAN", "program": "dft", "known_error": "In our tests its isomer shifts missed 27 measured ones by 0.12 mm/s on average, and its splittings were typically a quarter off, and too large for tin(II)."}, "notes": ["The parameters are for atoms at rest. Velocities are for the γ ray of 23.87 keV. The splitting has the sign of eQVzz, for the excited level's tabulated quadrupole moment Q of −132 mb (Stone, IAEA, INDC(NDS)-0833, 2021).", "The isomer shift is against CaSnO₃ or SnO₂, from the density at the nucleus by a straight line that is fitted to the measured shifts of 27 sites. How well it ranks similar crystals hasn't been tested.", "Spin–orbit coupling is left out, which can move the gradients at and beside Hf and Sn. In our tests it moved some heavy elements' by next to nothing, and Bi's in Bi₂Se₃ by over half.", "Where the asymmetry is near 1, the signs and Vzz's axis say little."], "structure": {"cell": {"a": 8.35, "c": 5.673}, "sites": [["Hf", "4d", "1/3", "2/3", 0], ["Hf", "6g", 0.234, 0, 0.25], ["Sn", "6g", 0.5995, 0, 0.25], ["O", "2b", 0, 0, 0]], "relaxed_in": "r²SCAN", "starting_structure": "a guess, made by putting other elements into a known structure and scaling its cell"}, "values": {"sites": {"Sn": {"isomer_shift_mm_per_s": 1.58, "quadrupole_splitting_mm_per_s": 1.2, "Vzz_1e21_V_per_m2": 12.6, "asymmetry": 0.99}}}, "ground_state": {"method": "r²SCAN", "program": "dft", "energy_above_hull_meV_per_atom": 65, "magnetic_order": "none"}, "notes_on_the_results": {"notes": ["At Sn the asymmetry is so near 1 that the quadrupole splitting and Vzz have no sign.", "By Löwdin's projections, Sn's valence shell holds 1.23 s and 3.10 p electrons, of which the p orbital along the axis of Vzz holds 0.95 electrons, and the two across it 1.07 each on average. These counts move charge from anions to cations, so they compare only between sites with like neighbours, and to about 0.03 electron. In our tests an imbalance of under 0.2 electron followed the gradient poorly. In a few test crystals an s electron was worth about +3.6 mm/s of shift, and a p electron −0.4."]}, "run_times": {"this_property": ["r²SCAN single point with electric field gradients (18 atoms, 704 k-points): 25 s on 16 vCPUs (AMD EPYC).", "r²SCAN single point with electric field gradients (18 atoms, 324 k-points): 35 s on 4 vCPUs (AMD EPYC).", "r²SCAN single point (18 atoms, 324 k-points): 60 s on 4 vCPUs (AMD EPYC).", "Together these used 13 vCPU-minutes."]}}